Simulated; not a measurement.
{"formula": "C14H11N2NdO11", "space_group": "P-1", "property": "Bader charges", "method": {"name": "r²SCAN+rVV10, with Bader's analysis of the density", "program": "our DFT code", "known_error": "In our tests on ten compounds of lanthanides with 4f in the core, our DFT code's charge on the lanthanide was 0.03 to 0.08 e higher than VASP's, and no other element's differed by more."}, "notes": ["Sites are numbered by element in the order of the structure's list, and are given only where an element's atoms differ by 0.05 e or more.", "A Bader charge is not an oxidation state: in a salt it's usually smaller, and in an alloy it also counts how the atoms share the space.", "Our own script averages the atoms' charges, and gives any maximum of the density on a bond between two like atoms of a non-metal or metalloid to those atoms.", "The remaining notes are on the crystal's structure and ground state.", "Nd is calculated as trivalent, with its 4f electrons held in the core, so their moment and levels are left out. Its PAW file is pslibrary's, regenerated with an added f projector that was set by agreement with VASP.", "The gap in r²SCAN+rVV10 is usually too narrow, but the 4f levels that are left out, above all Pr's and Tb's, can really lie inside a wide gap, and make the real one narrower still."], "caution": "The crystal's structure or ground state is in some doubt; see the notes after the results.", "structure": {"cell": {"a": 9.017, "b": 9.281, "c": 9.221, "alpha": 85.65, "beta": 90.58, "gamma": 84.86}, "sites": [["N", "2i", 0.1231, 0.1652, 0.1677], ["N", "2i", 0.1355, 0.8784, 0.7199], ["H", "2i", 0.0139, 0.6609, 0.5266], ["H", "2i", 0.1332, 0.4024, 0.4149], ["H", "2i", 0.3025, 0.2428, 0.6766], ["H", "2i", 0.3167, 0.5058, 0.5383], ["H", "2i", 0.3218, 0.5844, 0.3327], ["H", "2i", 0.3274, 0.6763, 0.0656], ["H", "2i", 0.403, 0.3849, 0.4465], ["H", "2i", 0.4232, 0.6532, 0.9306], ["H", "2i", 0.4349, 0.0231, 0.5799], ["H", "2i", 0.4582, 0.8805, 0.1882], ["H", "2i", 0.4901, 0.1394, 0.1048], ["Nd", "2i", 0.0948, 0.6282, 0.8526], ["C", "2i", 0.057, 0.2641, 0.8246], ["C", "2i", 0.0542, 0.9984, 0.7556], ["C", "2i", 0.1029, 0.0273, 0.2099], ["C", "2i", 0.1183, 0.1315, 0.7526], ["C", "2i", 0.2207, 0.7769, 0.3044], ["C", "2i", 0.2261, 0.9225, 0.2259], ["C", "2i", 0.2555, 0.1392, 0.6858], ["C", "2i", 0.2585, 0.2046, 0.1359], ["C", "2i", 0.2719, 0.3644, 0.1], ["C", "2i", 0.2697, 0.886, 0.6621], ["C", "2i", 0.3299, 0.0173, 0.6341], ["C", "2i", 0.3528, 0.7445, 0.6274], ["C", "2i", 0.3645, 0.9621, 0.1812], ["C", "2i", 0.3826, 0.1048, 0.1357], ["O", "2i", 0.0369, 0.3716, 0.3862], ["O", "2i", 0.0402, 0.7508, 0.08], ["O", "2i", 0.1143, 0.3795, 0.7872], ["O", "2i", 0.1353, 0.7565, 0.4042], ["O", "2i", 0.1492, 0.445, 0.0764], ["O", "2i", 0.2981, 0.6286, 0.6743], ["O", "2i", 0.3156, 0.4592, 0.4456], ["O", "2i", 0.322, 0.678, 0.2638], ["O", "2i", 0.3274, 0.7003, 0.9609], ["O", "2i", 0.3967, 0.409, 0.0961], ["O", "2i", 0.4678, 0.752, 0.5546]], "relaxed_in": "r²SCAN+rVV10", "starting_structure": "a measured one from the Crystallography Open Database"}, "values": {"mean_charges_e": {"N": -1.32, "H": 0.45, "Nd": 2.33, "C": 0.66, "O": -1.27}, "charges_of_unlike_sites_e": {"H1": 0.64, "H2": 0.64, "H3": 0.12, "H4": 0.64, "H5": 0.67, "H6": 0.63, "H7": 0.65, "H8": 0.65, "H9": 0.11, "H10": 0.1, "H11": 0.12, "C1": 1.78, "C2": 0.58, "C3": 0.6, "C4": 0.01, "C5": 1.72, "C6": 0.02, "C7": -0.02, "C8": 0.55, "C9": 1.76, "C10": 0.56, "C11": -0.01, "C12": 1.76, "C13": -0.01, "C14": -0.01, "O1": -1.28, "O2": -1.28, "O3": -1.28, "O4": -1.25, "O5": -1.3, "O6": -1.28, "O7": -1.27, "O8": -1.24, "O9": -1.27, "O10": -1.25, "O11": -1.26}, "mean_basin_volumes_Å3": {"N": 12.8, "H": 3.2, "Nd": 15.8, "C": 8.4, "O": 16.1}}, "ground_state": {"method": "r²SCAN+rVV10", "program": "our DFT code", "energy_above_hull_meV_per_atom": 161, "magnetic_order_without_4f_moments": "none"}, "notes_on_the_results": {"notes": ["The basins leave out 3% of the cell, where the density is under 0.001 electrons per bohr³.", "The remaining notes are on the crystal's structure and ground state.", "The crystal's relaxation moved far from the starting structure.", "Its volume ends 5% smaller than in the measured structure from which it began. The calculation leaves out thermal and zero-point expansion."]}, "run_times": {"this_property": ["Our DFT code, r²SCAN+rVV10 single point with Bader charges (78 atoms, 54 k-points): 72 s on 16 vCPUs (AMD EPYC)."]}}